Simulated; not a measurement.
{"formula": "Sr2CuF8", "space_group": "C2/m", "property": "band gap", "method": {"name": "HSE06, without phonons or spin–orbit coupling", "program": "dft", "known_error": "In our tests HSE06 and r²SCAN disagreed on which magnets are half-metals, as on Co₂MnSi and Co₂FeSi, and we have no test of one spin's gap against measurement."}, "notes": ["HSE06 exaggerates a metal's splitting of the spins, and can make a half-metal of one that really has no such gap, or no moments.", "The calculation keeps the crystal's symmetry, so it could miss a gap that needs orbitals or charges to order, or atoms to pair.", "The remaining notes are on the crystal's structure and ground state.", "Without a U, r²SCAN can turn an insulating oxide or halide with moments into a metal.", "r²SCAN can give a metal moments that are too large, or that the real one lacks, and can choose the wrong order."], "caution": "The crystal's structure or ground state is in some doubt; see the notes after the results.", "structure": {"cell": {"a": 13.956, "b": 4.323, "c": 9.891, "beta": 110.67}, "sites": [["Sr", "4i", 0.1605, 0, 0.0772], ["Sr", "4i", 0.1737, 0, 0.5925], ["Cu", "4i", 0.4932, 0, 0.7538], ["F", "4i", 0.0005, 0, 0.4022], ["F", "4i", 0.0059, 0, 0.1657], ["F", "4i", 0.2294, 0, 0.3622], ["F", "4i", 0.2291, 0, 0.874], ["F", "4i", 0.3849, 0, 0.8084], ["F", "4i", 0.3984, 0, 0.3007], ["F", "4i", 0.3998, 0, 0.5771], ["F", "4i", 0.4169, 0, 0.0676]], "relaxed_in": "r²SCAN", "starting_structure": "a calculated one from the Alexandria database"}, "values": {"band_gap_eV": 0.0, "gap_of_one_spin_eV": 2.94, "sizes_of_the_largest_moments_within_atomic_spheres_μB": {"F": 0.48, "Cu": 0.16}}, "ground_state": {"method": "r²SCAN", "program": "dft", "energy_above_hull_meV_per_atom": 70, "band_gap_eV": 0.0, "magnetic_order": "ferromagnetic", "kind_of_order_is_decided_in_this_method": false}, "notes_on_the_results": {"notes": ["It is a half-metal in HSE06: the majority spin has a gap of 2.94 eV, with the Fermi level about 1.0 eV above the gap's lower edge.", "In r²SCAN it is a half-metal too.", "The remaining notes are on the crystal's structure and ground state.", "The crystal's relaxation began in space group Immm with 11 atoms in the primitive cell, and didn't keep that symmetry.", "The magnetic order is undecided, since the lowest states are too close to rank with confidence.", "The ground state's Fermi level lies about 0.3 eV below a gap of about 0.5 eV, with 1 hole between them for every 22 atoms."]}, "run_times": {"this_property": ["HSE06 single point with band energies (22 atoms, 60 k-points, bands at 7 k-points, spin-polarised): 81 s on 16 vCPUs (AMD EPYC).", "PBEsol+U single point (22 atoms, 15 k-points, spin-polarised): 9 s on 4 vCPUs (AMD EPYC).", "HSE06 single point (22 atoms, 60 k-points, spin-polarised): 81 s on 16 vCPUs (AMD EPYC).", "Together these used 44 vCPU-minutes."]}}